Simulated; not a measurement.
{"formula": "HfZrTiNiPd3As4", "space_group": "Pm", "property": "band gap", "method": {"name": "HSE06, without phonons or spin–orbit coupling, but for the values that name the coupling", "program": "dft", "known_error": "In our tests HSE06 closed several narrow gaps, of up to 0.3 eV, and an optical one of 0.75 eV. A zero can also be false where the real crystal has a lower symmetry."}, "structure": {"cell": {"a": 6.449, "b": 3.822, "c": 7.615, "beta": 91.95}, "sites": [["Hf", "1a", 0, 0, 0], ["Zr", "1b", 0.0774, 0.5, 0.3771], ["Ti", "1b", 0.5736, 0.5, 0.4987], ["Ni", "1a", 0.3888, 0, 0.2498], ["Pd", "1a", 0.9009, 0, 0.6303], ["Pd", "1b", 0.1806, 0.5, 0.7578], ["Pd", "1b", 0.6833, 0.5, 0.1157], ["As", "1a", 0.3163, 0, 0.5591], ["As", "1a", 0.7701, 0, 0.3165], ["As", "1b", 0.293, 0.5, 0.0765], ["As", "1b", 0.7514, 0.5, 0.8003]], "relaxed_in": "r²SCAN", "starting_structure": "a calculated one from the Open Quantum Materials Database"}, "values": {"band_gap_eV": 0.0, "band_gap_with_spin_orbit_eV": 0.0}, "ground_state": {"method": "r²SCAN", "program": "dft", "energy_above_hull_meV_per_atom": 18, "band_gap_eV": 0.0, "band_gap_with_spin_orbit_eV": 0.0, "magnetic_order": "none"}, "notes_on_the_results": {"notes": ["The valence and conduction bands overlap, by at least 0.39 eV.", "When HSE06 is made self-consistent with spin–orbit coupling, any gap is still under 0.05 eV."]}, "run_times": {"this_property": ["HSE06 single point with band energies (11 atoms, 105 k-points, bands at 13 k-points): 36 s on 16 vCPUs (AMD EPYC).", "HSE06+SOC single point with band energies (11 atoms, 105 k-points, bands at 4 k-points): 9.8 min on 32 vCPUs (Intel Xeon).", "Together these used 5.4 vCPU-hours."]}}